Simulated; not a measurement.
{"formula": "CdSb2S4", "space_group": "C2/m", "property": "electric field gradients and quadrupole couplings", "method": {"name": "r²SCAN+rVV10", "program": "dft", "known_error": "In our tests on 74 crystals, 83 quadrupole couplings of various elements lay typically 10% from the measured ones, and within 25% four times in five, though small ones can be far off."}, "notes": ["The gradients are for atoms at rest. Vzz is the tensor's principal value of largest size. A coupling is the size of eQVzz/h, for the isotope's tabulated quadrupole moment Q (Stone, IAEA, INDC(NDS)-0833, 2021). A site's number counts its element's sites in the structure's order.", "Spin–orbit coupling is left out, which can move the gradients at and beside Sb. In our tests it moved some heavy elements' by next to nothing, and Bi's in Bi₂Se₃ by over half.", "The remaining notes are on the crystal's structure and ground state.", "The gap in r²SCAN+rVV10 is typically 20 to 30% too narrow, by our tests."], "structure": {"cell": {"a": 12.883, "b": 3.851, "c": 7.93, "beta": 106.68}, "sites": [["Cd", "2a", 0, 0, 0], ["Sb", "4i", 0.2474, 0, 0.7591], ["S", "4i", 0.1415, 0, 0.3225], ["S", "4i", 0.3706, 0, 0.0646]], "relaxed_in": "r²SCAN+rVV10", "starting_structure": "a calculated one from the Alexandria database"}, "values": {"sites": {"Cd": {"Vzz_1e21_V_per_m2": -2.38, "asymmetry": 0.76}, "Sb": {"Vzz_1e21_V_per_m2": -21.5, "asymmetry": 0.16, "Vzz_axis": "at 34° to its shortest bond (to S)", "isotope": "121Sb", "quadrupole_coupling_size_MHz": 283, "highest_NQR_line_MHz": 84.3}, "S1": {"Vzz_1e21_V_per_m2": -8.56, "asymmetry": 0.58, "isotope": "33S", "quadrupole_coupling_size_MHz": 14.4, "highest_NQR_line_MHz": 7.57}, "S2": {"Vzz_1e21_V_per_m2": 8.4, "asymmetry": 0.29, "isotope": "33S", "quadrupole_coupling_size_MHz": 14.1, "highest_NQR_line_MHz": 7.14}}}, "ground_state": {"method": "r²SCAN+rVV10", "program": "dft", "energy_above_hull_meV_per_atom": 26, "magnetic_order": "none"}, "notes_on_the_results": {"notes": ["By Löwdin's projections, Sb's p orbital along the axis of Vzz holds 0.90 electrons, and the two across it 0.73 each on average. These counts move charge from anions to cations, so they compare only between sites with like neighbours, and to about 0.03 electron. In our tests an imbalance of under 0.2 electron followed the gradient poorly."]}, "run_times": {"this_property": ["r²SCAN+rVV10 single point with electric field gradients (7 atoms, 225 k-points): 23 s on 4 vCPUs (Intel Xeon).", "r²SCAN+rVV10 single point (7 atoms, 225 k-points): 35 s on 4 vCPUs (Intel Xeon).", "Together these used 3.9 vCPU-minutes."]}}